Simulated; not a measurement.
{"formula": "ZnMoTeO6", "space_group": "P2_12_12", "property": "Seebeck coefficient against doping and temperature", "of": {"carriers": "electrons"}, "method": {"name": "Boltzmann equation at a constant relaxation time, on r²SCAN's bands with spin–orbit coupling and without rVV10", "program": "The DFT code and BoltzTraP2 26.3.1", "known_error": "In our only tests with gaps over 1 eV in r²SCAN, on three oxides and TiCoSb, whose gaps reach 2.2 eV, it fell short of all 14 measured coefficients, typically by a third. Our checks add no k-points between the lines that a note describes, so a value can occasionally be off by several times what they show, above all where many bands cross near an edge, as in a supercell."}, "notes": ["Each mass is that of one parabolic band with as many electrons and the same conductivity or Seebeck coefficient.", "The values without an axis are for grains of all orientations side by side.", "While one sign of carrier conducts, the coefficient depends on how the relaxation time changes with energy, and not on its length. The second set of values has scattering in proportion to the density of states, which in doped crystals missed measurements by more, nearly always falling short, and sometimes had the wrong sign.", "Doping only moves the Fermi level in the static crystal's bands, which is crude at 10²¹ per cm³. Phonon drag and polarons are left out, and whether the crystal can be so doped or so heated isn't calculated.", "The remaining notes are on the crystal's structure and ground state.", "In a wide-gap oxide of Ti, V, Nb, Ta, Mo or W, the gap in r²SCAN+rVV10 is typically 0 to 15% below the measured edge of absorption, by our tests."], "caution": "Some of these results are doubtful; see the notes after them.", "values": {"net_doping_per_cm3": [1e+18, 1e+19, 1e+20, 1e+21], "seebeck_coefficient_microvolt_per_K": {"300 K": [-644, -447, -255, -97], "600 K": [-739, -541, -344, -160], "900 K": [-783, -585, -387, -193]}, "seebeck_coefficient_with_scattering_by_density_of_states_microvolt_per_K": {"300 K": [-569, -372, -192, -50], "600 K": [-674, -476, -281, -106], "900 K": [-727, -529, -332, -144]}, "seebeck_coefficient_by_axis_microvolt_per_K": {"a": {"300 K": [-644, -446, -254, -89], "600 K": [-731, -533, -336, -151], "900 K": [-775, -576, -379, -186]}, "b": {"300 K": [-653, -456, -264, -108], "600 K": [-752, -554, -357, -172], "900 K": [-794, -595, -397, -202]}, "c": {"300 K": [-579, -382, -193, -91], "600 K": [-700, -502, -308, -146], "900 K": [-764, -566, -369, -186]}}, "conductivity_over_relaxation_time_1e18_per_ohm_m_s": {"300 K": [0.016, 0.16, 1.6, 15], "600 K": [0.014, 0.14, 1.4, 13], "900 K": [0.013, 0.13, 1.2, 12]}, "conductivity_over_relaxation_time_by_axis_1e18_per_ohm_m_s": {"a": {"300 K": [0.026, 0.26, 2.6, 24], "600 K": [0.023, 0.23, 2.3, 21], "900 K": [0.019, 0.19, 1.9, 17]}, "b": {"300 K": [0.019, 0.19, 1.9, 19], "600 K": [0.019, 0.19, 1.9, 18], "900 K": [0.017, 0.17, 1.7, 17]}, "c": {"300 K": [0.0025, 0.025, 0.22, 1.2], "600 K": [0.0015, 0.015, 0.14, 1.1], "900 K": [0.0011, 0.011, 0.11, 0.97]}}, "fermi_level_above_the_conduction_band_bottom_eV": {"300 K": [-0.12, -0.06, 0.0, 0.11], "600 K": [-0.31, -0.19, -0.07, 0.08], "900 K": [-0.52, -0.34, -0.16, 0.04]}, "conductivity_mass_in_electron_masses": {"300 K": [1.8, 1.8, 1.8, 1.9], "600 K": [2.0, 2.0, 2.0, 2.1], "900 K": [2.3, 2.3, 2.3, 2.4]}, "seebeck_mass_in_electron_masses": {"300 K": [3.2, 3.2, 3.3, 3.5], "600 K": [3.4, 3.4, 3.4, 3.4], "900 K": [3.1, 3.1, 3.1, 3.0]}, "highest_power_factor_over_relaxation_time_1e10_W_per_m_K2_s": {"300 K": 14, "600 K": 34, "900 K": 44}, "doping_at_that_power_factor_per_cm3": {"300 K": 5e+20, "600 K": 1e+21, "900 K": 1e+21}, "seebeck_coefficient_at_that_power_factor_microvolt_per_K": {"300 K": -136, "600 K": -160, "900 K": -193}, "gap_of_these_bands_eV": 3.24}, "structure": {"cell": {"a": 5.019, "b": 5.241, "c": 8.812}, "sites": [["Zn", "2a", 0, 0, 0.0237], ["Mo", "2b", 0, 0.5, 0.6892], ["Te", "2b", 0, 0.5, 0.2478], ["O", "4c", 0.1523, 0.2845, 0.5721], ["O", "4c", 0.2238, 0.6745, 0.1072], ["O", "4c", 0.2367, 0.1772, 0.2068]], "relaxed_in": "r²SCAN+rVV10", "starting_structure": "a measured one from the Crystallography Open Database"}, "ground_state": {"method": "r²SCAN+rVV10", "program": "dft", "energy_above_hull_meV_per_atom": 13, "magnetic_order": "none"}, "notes_on_the_results": {"notes": ["The bands have a gap of 3.24 eV, against a gap of 3.27 eV without spin–orbit coupling.", "Within 0.3 eV of their bottom, the conduction bands have minima at the zone-boundary point k = (0.5, 0, 0.5) (one valley), at the zone-boundary point k = (0.5, 0, 0.5) (one valley, 0.03 eV higher), at the zone-boundary point k = (0, 0.5, 0.5) (one valley, 0.11 eV higher) and at the zone-boundary point k = (0, 0.5, 0.5) (one valley, 0.13 eV higher). Here k is in the reciprocal axes of the conventional cell. Valleys with a barrier of under 15 meV between them count as one. Where two bands cross, the interpolation can make the crossing look like a valley.", "The sums count the calculated bands' states within 1.2 eV of the band edges, with BoltzTraP2's limit on the Fermi function's argument (fd._FD_XMAX) set to 60. For the second set, our script finds the mean squared velocity at each energy in bins of 0.005 meV, on up to eight randomly shifted k-meshes.", "BoltzTraP2 interpolated the bands from 519 k-points that symmetry leaves distinct, and misses further points near the edges by about 1 meV. The crystal's lattice planes lie up to 8.8 Å apart, so each k-point near a band edge was put on a line of 12 across the zone, at right angles to those planes. As a check, the sums were repeated with lines of half as many, and with a Fourier series that is smoother from one line to the next, each time with other random shifts. That changes the given tables of Seebeck coefficients and conductivities by 5% or less, with a coefficient's size taken as at least 86 μV/K and at most 500.", "The highest power factor is sought among the dopings of 10¹⁷ to 10²¹ per cm³ that give the coefficient the carriers' own sign, and leave the Fermi level within 0.5 eV of the gap. At 600 and 900 K it is still rising at one of those limits."]}, "run_times": {"this_property": ["r²SCAN single point, 2 runs (18 atoms): 11 s (48 k-points) and 30 s (150 k-points) on 4 vCPUs (Intel Xeon 6975P-C).", "r²SCAN single point with band energies (18 atoms, 48 k-points, bands at 71 k-points): 10 s on 16 vCPUs (AMD EPYC).", "r²SCAN single point with band energies, 2 runs (18 atoms, 48 k-points): 12 s (bands at 17 k-points) and 40 s (bands at 46 k-points) on 4 vCPUs (Intel Xeon).", "r²SCAN+SOC single point with band energies, 5 runs (18 atoms, 48 k-points): from 34 s (bands at 36 k-points) to 4.3 min (bands at 158 k-points) on 16 vCPUs, summing to 11 min.", "BoltzTraP2, band interpolation and Boltzmann transport, 3 runs (18 atoms, 32 bands): from 50 s to 68 s (both of those: 519 irreducible k-points) on 4 vCPUs (AMD EPYC), summing to 2.9 min.", "BoltzTraP2, band interpolation and search for valleys (18 atoms, 32 bands, 209 irreducible k-points): 3 s on 4 vCPUs (Intel Xeon).", "Together these used 3.2 vCPU-hours."]}}